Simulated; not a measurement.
{"formula": "LaCuHf2N4", "space_group": "Cmcm", "property": "effective masses", "method": {"name": "r²SCAN without spin–orbit coupling or phonons, as the bare bands' conductivity masses, averaged over each edge's carriers at 300 K", "program": "The DFT code and BoltzTraP2 26.3.1"}, "notes": ["A carrier's mass is the harmonic mean over directions.", "The distance to the next band is the least at one k-point, among the states within 0.1 eV of the edge.", "Coordinates of k are in the reciprocal axes of the conventional cell."], "caution": "Some of these results are doubtful; see the notes after them.", "structure": {"cell": {"a": 3.302, "b": 10.955, "c": 11.208}, "sites": [["La", "4c", 0, 0.1028, 0.25], ["Cu", "4c", 0, 0.8375, 0.25], ["Hf", "8f", 0, 0.3657, 0.0556], ["N", "4a", 0, 0, 0], ["N", "4c", 0, 0.4417, 0.25], ["N", "8f", 0, 0.2634, 0.6051]], "relaxed_in": "r²SCAN", "starting_structure": "a calculated one from the Alexandria database"}, "values": {"electron_mass_mₑ": 0.85, "electron_masses_by_direction_mₑ": {"along a": 0.42, "along b": 1.3, "along c": 2.6}, "electron_density_of_states_mass_mₑ": 2.0, "effective_density_of_conduction_states_at_300_K_per_cm3": 6.9e+19, "conduction_bottom_at": "near k = (0, 0.67, 0)", "distance_to_the_next_conduction_band_eV": 0.0, "hole_mass_mₑ": 0.81, "hole_masses_by_direction_mₑ": {"along c": 0.65, "along a": 0.65, "along b": 1.6}, "hole_density_of_states_mass_mₑ": 0.99, "effective_density_of_valence_states_at_300_K_per_cm3": 2.5e+19, "valence_top_at": "Γ", "distance_to_the_next_valence_band_eV": 0.02}, "ground_state": {"method": "r²SCAN", "program": "dft", "energy_above_hull_meV_per_atom": 38, "magnetic_order": "none"}, "notes_on_the_results": {"notes": ["The gap of these bands, 0.43 eV, is well under HSE06's with spin–orbit coupling, 1.01, so their edges may be other states than the real ones, or have other shapes.", "The remaining notes are on the crystal's structure and ground state.", "In r²SCAN, a gap as narrow as this crystal's is often half the real one, or less."], "on_the_method": {"known_error": "These bands' gap is far from HSE06's, which our tests don't cover, and a light band's mass can then be off by a factor of two or more."}}, "run_times": {"this_property": ["r²SCAN single point with band energies, 6 runs (16 atoms, 180 k-points): from 9 s (bands at 68 k-points) to 30 s (bands at 320 k-points) on 16 vCPUs (AMD EPYC), summing to 2.0 min.", "r²SCAN single point with band energies (16 atoms, 180 k-points, bands at 1 k-point): 22 s on 4 vCPUs (AMD EPYC).", "BoltzTraP2, band interpolation and Boltzmann transport (16 atoms, 6 bands, 678 irreducible k-points): 28 s on 4 vCPUs (AMD EPYC).", "Together these used 35 vCPU-minutes."]}}